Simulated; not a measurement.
{"formula": "Sr2Ti2Sb2OF2", "space_group": "I4/mmm", "property": "vacancy", "of": {"defect": "Ti vacancy", "charge": 0}, "method": {"name": "r²SCAN supercell, relaxed in a fixed cell", "program": "dft", "known_error": "In 25 pure metals the vacancy's energy was 0.3 eV from the measured one on average and up to 1.1 eV off; no alloy or metallic compound was checked, and of magnetic compounds only two oxides, whose O vacancies were 0.3 and 0.9 eV too high."}, "notes": ["It is in an antiferromagnetic supercell of 72 atoms that repeats every 11.6 Å.", "In the compound the chemical potential of Ti is at most its element's, and wherever it is lower, the vacancy costs less by as much.", "The values leave out spin–orbit coupling.", "The remaining notes are on the crystal's structure and ground state.", "Without a U, r²SCAN can turn an insulating oxide or halide with moments into a metal.", "r²SCAN can give a metal moments that are too large, or that the real one lacks, and can choose the wrong order."], "caution": "The crystal's structure or ground state is in some doubt; see the notes after the results.", "values": {"formation_energy_with_its_atom_put_in_its_element_eV": 2.42, "the_same_with_no_atom_moved_eV": 3.13, "element_as": "ω-Ti (space group P6/mmm, lower in r²SCAN than its usual form)", "change_of_net_moment_muB": 0.4}, "structure": {"cell": {"a": 4.118, "c": 20.983}, "sites": [["Sr", "4e", 0, 0, 0.1838], ["Ti", "4c", 0, 0.5, 0], ["Sb", "4e", 0, 0, 0.4041], ["O", "2a", 0, 0, 0], ["F", "4d", 0, 0.5, 0.25]], "relaxed_in": "r²SCAN", "starting_structure": "a calculated one from the Materials Project"}, "ground_state": {"method": "r²SCAN", "program": "dft", "energy_above_hull_meV_per_atom": 0, "magnetic_order": "antiferromagnetic"}, "notes_on_the_results": {"notes": ["A magnetic order or a slight distortion makes its Ti atoms unlike, and this is the cheapest that was calculated.", "Relaxing moves the nearest atoms: 2 O by 0.09 Å outwards.", "A learned potential (PET-OMat) gave DFT its first guesses, and found no other low minimum by pushing the atoms around this vacancy. Also relaxed: another Ti, 0.13 eV higher (its largest move is Ti's 0.17 Å).", "The remaining notes are on the crystal's structure and ground state.", "In its magnetic order, a distortion strains the crystal by up to 0.6% and shifts atoms by up to 0.05 Å, which is averaged out in the structure that is given."]}, "run_times": {"this_property": ["The learned potential PET-OMat, relaxations of a supercell with a vacancy (71 atoms, 2 defect positions): 46 s on 16 vCPUs (AMD EPYC).", "r²SCAN relaxation in a fixed cell, 3 runs (18 k-points, spin-polarised, 5 steps): from 3.7 min (72 atoms) to 4.1 min (71 atoms) on 16 vCPUs (AMD EPYC), summing to 12 min.", "r²SCAN single point, 4 runs (spin-polarised): from 26 s (18 atoms, 72 k-points) to 2.5 min (71 atoms, 18 k-points) on 16 vCPUs (AMD EPYC), summing to 7.3 min.", "r²SCAN single point, 2 runs (71 atoms, 120 k-points, spin-polarised): 8.8 to 10 min each on 32 vCPUs (AMD EPYC).", "Together these used 16 vCPU-hours.", "Its runs, timed or not, include those on the perfect crystal, but not any shared ones behind its element's energy."]}}